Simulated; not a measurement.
{"molecule": "SeBr3", "what": "The cross section and rate for the ionisation of selenium tribromide by electrons, with its polarisability, in the gas", "formula": "Br3Se", "about": "Each species is calculated as one molecule in vacuum, in its lowest form found. Molecules are chosen to fill series, and some have never been made.", "series": ["The ions of MBr3, in the gas", "The ions of SeX3, in the gas", "The ions of SeBrₙ, in the gas"], "method": {"structure": "The lowest form found of the neutral, a doublet, from starts that the learned potential OrbMol-v2 proposed. It was relaxed in ωB97X-D3(BJ), in PySCF.", "cross_section": "The binary-encounter-Bethe (BEB) model of Kim and Rudd (Phys. Rev. A 50, 3954), a formula with no fitted constant, on the binding and kinetic energies of Hartree–Fock orbitals from PySCF 2.15.1. Those are in def2-TZVP. The level with the largest share (92%) of the orbital that ωB97X-D3(BJ)'s ion lacks is moved to ωB97M-V's vertical ionisation energy, as is any that lies above that, and the others keep Hartree–Fock's energies, which are often too deep. The rates depend strongly on those levels, so they're rougher than the peak. It's the total over all the ions that a collision gives, but leaves out excitation followed by autoionisation. Orbitals of like energies are listed together. Atoms beyond Ne have that basis uncontracted, and SBKJC core potentials, after Huo and Kim (Chem. Phys. Lett. 319, 576). Ionisation from those cores is left out.", "on_G₀W₀'s_levels": "The same sum, on ωB97X-D3(BJ)'s orbitals in that basis, with their binding energies from PySCF's G₀W₀ (density-fitted, by analytic continuation), and with no level moved. Each estimates a band of the photoelectron spectrum, without spin–orbit coupling, though beyond about 20 eV a real band often breaks up into satellites. Levels that DFT puts deeper than 40 eV only keep DFT's energies, and are marked so. A level's make-up is Löwdin's, in the free atoms' orbitals. Each spin has levels of its own, which only roughly stand for the ion's multiplets.", "dipole_and_polarisability": "ωB97M-V without its VV10 term, in PySCF, with all electrons in x2c-TZVPPall and diffuse functions. The polarisability is the electronic part alone, from the dipole in small static fields."}, "checks_against_measurements": ["On 13 measured peak cross sections of main-group molecules (etchants, CO2 and halides of Si, Ga, Ge and Sn), BEB on Hartree–Fock's levels is off by a mean of 1.54 Å² (20.6%), and it misses the limits that were set beforehand (20% in values, 50% in their differences, and 85% of those with the right sign). Its mean signed error is -9.8%, and its largest is 3.71 Å². Its differences between related molecules are 38% off, and 10 of the 11 that are clearly not zero have the right sign. On those 13, BEB on G₀W₀'s levels is off by 22.7%, and misses the limits too. On 7 more (alcohols, oxides of nitrogen and C2H2), which are too few to judge, the two are off by 12.5% and 20.6%, or 16.1% and 19.5% with a rough value for SiMe4.", "The rates, and the cross sections away from the peak, aren't checked.", "On 240 measured photoelectron bands up to 20 eV, of 50 small closed-shell molecules with no metal (matched in order), G₀W₀ is off by a mean of 0.24 eV (1.6%) and at most 1.0 eV, which passes the limit of 3% that was set beforehand. On 58 measured first bands of closed shells, many with heavy atoms, G₀W₀ is off by a mean of 0.15 eV (1.3%) and at most 0.5 eV, which passes the limit of 3% that was set beforehand. Radicals' aren't checked.", "On 16 measured polarisabilities (of hydrides, halides, three metallocenes and OsO4), ωB97M-V is off by a mean of 0.31 Å³ (3.6%), which passes the limit of 6% that was set beforehand, as do its trends. It had no case like this one, so this counts as unchecked."], "vertical_ionisation_energy_eV": {"ωB97M-V": 8.97, "PBE0-D3(BJ)": 8.92, "r²SCAN-D4": 8.82, "B2GP-PLYP-D3(BJ)": 8.86, "CCSD(T)": 8.76}, "Hartree–Fock_orbitals_[binding_eV,kinetic_eV,electrons]": [[9.9, 22.0, 1, "moved to the ionisation energy"], [10.4, 19.5, 1], [11.0, 20.0, 1], [11.4, 18.6, 3], [11.5, 19.7, 1], [11.8, 18.1, 2], [12.2, 18.2, 2], [12.6, 17.4, 1], [12.9, 17.3, 1], [13.7, 15.4, 1], [14.7, 15.3, 1], [15.0, 16.6, 2], [15.4, 16.9, 1], [15.8, 16.4, 1], [23.9, 15.4, 1], [24.9, 15.6, 1], [27.8, 13.0, 2], [28.7, 13.4, 2], [30.8, 10.6, 2]], "BEB_cross_section_Å²": {"10 eV": 0.11, "12 eV": 0.696, "15 eV": 3.09, "20 eV": 7.2, "30 eV": 11.9, "50 eV": 15.2, "70 eV": 15.4, "100 eV": 14.4, "200 eV": 10.7, "500 eV": 5.97, "1000 eV": 3.54}, "its_peak": {"eV": 62, "Å²": 15.5}, "BEB_rate_coefficient_for_Maxwellian_electrons_m³_per_s": {"kT = 2 eV": {"value": 4.8e-16, "with_the_methods'_highest_and_lowest_ionisation_energies": [4.8e-16, 5e-16]}, "kT = 3 eV": {"value": 4e-15, "with_the_methods'_highest_and_lowest_ionisation_energies": [4e-15, 4.1e-15]}, "kT = 5 eV": {"value": 2.5e-14, "with_the_methods'_highest_and_lowest_ionisation_energies": [2.5e-14, 2.5e-14]}, "kT = 10 eV": {"value": 1.2e-13, "with_the_methods'_highest_and_lowest_ionisation_energies": [1.2e-13, 1.2e-13]}}, "on_G₀W₀'s_levels": {"G₀W₀_levels_[binding_eV,kinetic_eV,electrons,make-up]": [[9.0, 22.2, 1, "63% Br 4p, 32% Se 4p"], [10.1, 20.1, 1, "78% Br 4p"], [10.4, 19.7, 2, "92% Br 4p"], [10.7, 18.8, 3, "99% Br 4p"], [11.0, 18.2, 3, "97% Br 4p"], [11.4, 18.6, 1, "94% Br 4p"], [11.9, 17.5, 2, "98% Br 4p"], [12.9, 15.2, 1, "61% Br 4p, 37% Se 4p"], [13.5, 15.1, 1, "54% Se 4p, 44% Br 4p"], [14.2, 16.8, 2, "55% Br 4p, 37% Se 4p"], [14.5, 16.9, 2, "56% Br 4p, 36% Se 4p"], [21.3, 15.9, 1, "46% Br 4s, 43% Se 4s"], [21.8, 16.0, 1, "49% Br 4s, 42% Se 4s"], [24.1, 13.3, 3, "89% Br 4s"], [24.5, 13.7, 1, "90% Br 4s"], [26.4, 10.7, 2, "54% Br 4s, 36% Se 4s"]], "BEB_cross_section_Å²": {"10 eV": 0.104, "12 eV": 1.27, "15 eV": 4.29, "20 eV": 8.82, "30 eV": 14.1, "50 eV": 17.4, "70 eV": 17.4, "100 eV": 16.1, "200 eV": 11.8, "500 eV": 6.55, "1000 eV": 3.87}, "its_peak": {"eV": 59, "Å²": 17.6}, "BEB_rate_coefficient_for_Maxwellian_electrons_m³_per_s": {"kT = 2 eV": 6.8e-16, "kT = 3 eV": 5.3e-15, "kT = 5 eV": 3.2e-14, "kT = 10 eV": 1.5e-13}, "agreement": "Its first level, at 9.01 eV, is within 1% of ωB97M-V's vertical ionisation energy without its spin–orbit shift. Its peak is 14% above that on Hartree–Fock's levels, and its rate at kT = 3 eV is 34% above theirs."}, "in_ωB97M-V": {"dipole_moment_D": 1.0, "mean_polarisability_Å³": 17.0}, "atoms_in_ωB97X-D3(BJ)_Å": "Se 0.000 0.000 0.000; Br 0.916 0.787 2.108; Br -2.191 0.348 0.520; Br -0.326 -2.015 -1.312", "run_times": ["ωB97X-D3(BJ) relaxations of a neutral species, with its vibrations, and its single points in four functionals and with spin–orbit coupling, and its ions at that structure, its Hartree–Fock orbitals and its dipole in small fields, in PySCF (4 atoms): 762 s on 4 vCPUs (AMD EPYC).", "ωB97X-D3(BJ) single points of a neutral and its cation, with the neutral's Hartree–Fock orbitals and G0W0 levels, in PySCF (4 atoms): 246 s on 4 vCPUs (AMD EPYC)."]}